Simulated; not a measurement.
{"formula": "HfTi3N4", "space_group": "Pm-3m", "property": "band gap", "method": {"name": "HSE06, without phonons or spin–orbit coupling", "program": "dft", "known_error": "In our tests HSE06 closed several narrow gaps, of up to 0.3 eV, and an optical one of 0.75 eV. A zero can also be false where the real crystal has a lower symmetry."}, "notes": ["The calculation keeps the crystal's symmetry, so it could miss a gap that needs orbitals or charges to order, or atoms to pair."], "caution": "The crystal's structure or ground state is in some doubt; see the notes after the results.", "structure": {"cell": {"a": 4.325}, "sites": [["Hf", "1a", 0, 0, 0], ["Ti", "3c", 0, 0.5, 0.5], ["N", "1b", 0.5, 0.5, 0.5], ["N", "3d", 0.5, 0, 0]], "relaxed_in": "r²SCAN", "starting_structure": "an ordered model of a disordered alloy, made by putting other elements into a structure from the Materials Project or the Crystallography Open Database and relaxing it with the learned potential PET-OMat"}, "values": {"band_gap_eV": 0.0}, "ground_state": {"method": "r²SCAN", "program": "dft", "energy_above_hull_meV_per_atom": 37, "band_gap_eV": 0.0, "band_gap_with_spin_orbit_eV": 0.0, "magnetic_order": "none"}, "notes_on_the_results": {"notes": ["The remaining notes are on the crystal's structure and ground state.", "Another structure of this formula, one from Alexandria in space group Cmmm, lies 6 meV per atom below the crystal."]}, "run_times": {"this_property": ["HSE06 single point with band energies (8 atoms, 256 k-points, bands at 4 k-points): 56 s on 16 vCPUs (AMD EPYC).", "HSE06 single point (8 atoms, 256 k-points): 16 s on 16 vCPUs (AMD EPYC).", "Together these used 19 vCPU-minutes."]}}